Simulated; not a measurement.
{"formula": "BaMgSiO4", "space_group": "P6_3", "property": "large polarons", "method": {"name": "r²SCAN, by Fröhlich's model and Feynman's solution of it, from the band masses, the Born charges and the vibrations at Γ", "program": "dft", "known_error": "In our tests on six simple semiconductors and halides, the electrons' coupling lay within 20% of the value that follows from measurements in five (listed by Devreese, arXiv:cond-mat/0004497) and was half of it in CuCl (whose measured phonon we took from memory), and holes, edges of d or f bands and compounds of Pb, Bi or Po weren't tested."}, "notes": ["Masses are in electron masses, at the polar phonons' energy from each band edge, and α is the Fröhlich coupling. The model leaves out short-range forces, which can trap a carrier whatever its α.", "The remaining notes are on the crystal's structure and ground state.", "The gap in r²SCAN is typically 20 to 30% too narrow, by our tests."], "caution": "Some of these results are doubtful; see the notes after them.", "values": {"electron_frohlich_coupling": null, "electron_polaron_binding_meV": null, "electron_polaron_mass_m_e": null, "hole_frohlich_coupling": null, "hole_polaron_binding_meV": null, "hole_polaron_mass_m_e": null, "mean_longitudinal_polar_phonon_meV": null}, "structure": {"cell": {"a": 9.128, "c": 8.757}, "sites": [["Ba", "2a", 0, 0, 0], ["Ba", "2b", "1/3", "2/3", 0.0172], ["Ba", "2b", "1/3", "2/3", 0.5247], ["Mg", "6c", 0.0124, 0.3317, 0.2132], ["Si", "6c", 0.0116, 0.3398, 0.8179], ["O", "6c", 0.0619, 0.3498, 0.9982], ["O", "6c", 0.0908, 0.236, 0.7326], ["O", "6c", 0.0939, 0.5343, 0.7568], ["O", "6c", 0.194, 0.7632, 0.3005]], "relaxed_in": "r²SCAN", "starting_structure": "a calculated one from the Materials Project"}, "ground_state": {"method": "r²SCAN", "program": "dft", "energy_above_hull_meV_per_atom": 22, "magnetic_order": "none"}, "notes_on_the_results": {"notes": ["A polar vibration is so soft that the coupling depends on small errors in the forces. The lowest polar one lies at 29 cm⁻¹, and its kinetic energy is 53% O and 39% Ba. Adding (2.5 meV)² to the square of each vibration's energy changes the coupling by more than our limit of 8%.", "ε∞ is 2.80 and ε₀ is too large to be sure of, and 1/ε∞ − 1/ε₀, as a mean over directions, is 0.295. The longitudinal polar modes that screen most lie between 5 and 124 meV. One mean stands for them only roughly. Of all this, only ε∞ counts as a value.", "Electrons, at Γ: the conductivity mass is 0.47, and α uses ⟨√m⟩² = 0.47. Summed over the polar modes, α is 4.86, and with a mean phonon of 31 meV the length √(ħ/2mω) is 16.0 Å. The polaron is bound by 164 meV, and its mass is 1.7. None of these numbers for the electrons counts as a value, since they rest on that soft vibration.", "Holes, at M: their bands are flat in some direction, so they have no mass, and the model doesn't apply."]}, "run_times": {"this_property": ["r²SCAN DFPT Γ-point phonons, permittivity and Born charges with their ground state (42 atoms, 3×3×3 k-mesh, further k-points of its own for the field's response): 3.3 min on 16 vCPUs (AMD EPYC).", "r²SCAN single point with band energies, 4 runs (42 atoms, 3×3×3 k-mesh): from 18 s (bands at 9 k-points) to 70 s (bands at 91 k-points) on 16 vCPUs (AMD EPYC), summing to 2.4 min.", "Together these used 92 vCPU-minutes."]}}